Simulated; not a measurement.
{"formula": "Hf5Ge3", "space_group": "P6_3/mcm", "property": "lattice thermal conductivity", "of": {"temperature_K": 600}, "method": {"name": "the phonons' Boltzmann equation with three-phonon, four-phonon and isotope scattering but none by electrons, and wave-like tunnelling between branches, on forces from r²SCAN", "program": "The DFT code, phono3py 4.13 and FourPhonon 1.3, with our own scripts for the force constants", "known_error": "In our test on six metals, against the lattice's part in published calculations that have the electrons' scattering, three came within 15% and three were about 2 to 4 times too high, and four carbides and nitrides that we checked for their high values were 4 to 9 times too high."}, "notes": ["The conductivity is a mean over directions, for the perfect lattice as it is at 0 K, whether or not that survives to this temperature.", "The force constants were fitted to the forces in 54 randomly displaced supercells, without the long-range forces of Born charges, which need a gap.", "In r²SCAN the crystal has no gap, or one of under 0.1 eV. Heat that electrons carry, which is most of a good metal's, is left out, and so is their scattering of phonons. In our test, InAs, InSb and black phosphorus, whose calculated gaps are under 0.1 eV, came within 13% of their measured conductivities. Cu, TiC and θ-TaN came within 15% of the lattice's part in published calculations that have that scattering, but W was 4 times as high. Al was about 2 to 3.5 times as high as published even without it. TiN, HfN, TaC and NbC, which were checked for their high values, were 4 to 9 times as high as published lattice parts.", "The strongest bonds set the cubic forces' share, which says little of a loosely held atom.", "The carriers' medians are weighted by the heat that each mode carries, and that of the free path needn't be the product of the other two. These medians follow whichever modes still carry the heat, so more scattering can raise them.", "Branches are counted from the lowest at each wavevector.", "The phonons' mesh has 441 wavevectors, and a listed mode's share of the heat is that of all its equivalent wavevectors together. The modes nearest Γ also stand for the longer waves that the mesh misses, so their shares, and those of the lowest frequencies, depend on the mesh.", "Tunnelling between branches is in the conductivity, and is left out of the shares of the heat and of the medians.", "The grains' walls are taken to scatter every phonon. The values by axis within one grain have the bulk crystal's tunnelling.", "An element's sites are numbered in the order in which the structure lists them.", "The heat capacity and the diffusivity too are the vibrations' alone.", "The supercells' electrons are smeared by 0.2 eV, which weakens any anomaly that comes from the Fermi surface.", "Wavevectors q are in the reciprocal axes of the conventional cell.", "The values leave out spin–orbit coupling."], "caution": "Some of these results are doubtful; see the notes after them.", "structure": {"cell": {"a": 7.96, "c": 5.53}, "sites": [["Hf", "4d", "1/3", "2/3", 0], ["Hf", "6g", 0.2525, 0, 0.25], ["Ge", "6g", 0.6109, 0, 0.25]], "relaxed_in": "r²SCAN", "starting_structure": "a calculated one from the Materials Project"}, "values": {"conductivity_W_per_m_K": 4.2, "conductivity_by_axis_W_per_m_K": {"a": 3.5, "b": 3.5, "c": 5.5}, "isotopically_pure_conductivity_W_per_m_K": 4.3, "conductivity_in_100_nm_grains_W_per_m_K": 3.0, "conductivity_by_axis_within_one_100_nm_grain_W_per_m_K": {"a": 2.3, "b": 2.3, "c": 4.2}, "frequency_below_which_heat_is_carried_in_100_nm_grains_cm-1": {"50%": 64, "90%": 156}, "percent_of_heat_by_the_lowest_three_branches_in_100_nm_grains": 59, "lattice_thermal_diffusivity_mm2_per_s": 1.9, "isochoric_heat_capacity_MJ_per_m3_K": 2.16, "heat_carriers": {"median_free_path_nm": 31, "median_speed_km_per_s": 2.4, "median_lifetime_ps": 13, "percent_of_heat_capacity_that_carries_half_the_heat": 1.2}, "frequency_below_which_heat_is_carried_cm-1": {"50%": 57, "90%": 143}, "percent_of_heat_by_frequency_cm-1": {"0 to 20": 8, "20 to 40": 20, "40 to 60": 26, "60 to 80": 17, "80 to 100": 8, "100 to 120": 4, "120 to 140": 7, "140 to 160": 4, "160 to 180": 3, "over 180": 3}, "percent_of_heat_by_branch": {"1": 21, "2": 21, "3": 28, "4": 2, "5": 1, "6": 2, "7 to 48": 26}, "modes_that_carry_the_most_heat": [{"branch": 3, "at": "q = (1/7, 0, 1/9)", "equivalent_wavevectors": 12, "frequency_cm-1": 41, "speed_km_per_s": 4.0, "lifetime_ps": 29, "percent_of_heat": 6.9}, {"branch": 3, "at": "q = (1/7, 0, 0)", "equivalent_wavevectors": 6, "frequency_cm-1": 32, "speed_km_per_s": 4.5, "lifetime_ps": 36, "percent_of_heat": 5.9}, {"branch": 1, "at": "q = (1/7, 0, 0)", "equivalent_wavevectors": 6, "frequency_cm-1": 17, "speed_km_per_s": 2.4, "lifetime_ps": 70, "percent_of_heat": 3.2}, {"branch": 3, "at": "q = (1/7, 1/7, 1/9)", "equivalent_wavevectors": 12, "frequency_cm-1": 58, "speed_km_per_s": 3.6, "lifetime_ps": 19, "percent_of_heat": 2.8}, {"branch": 2, "at": "q = (1/7, 0, 1/9)", "equivalent_wavevectors": 12, "frequency_cm-1": 28, "speed_km_per_s": 2.9, "lifetime_ps": 22, "percent_of_heat": 2.6}, {"branch": 2, "at": "q = (1/7, 0, 0)", "equivalent_wavevectors": 6, "frequency_cm-1": 17, "speed_km_per_s": 2.5, "lifetime_ps": 47, "percent_of_heat": 2.4}, {"branch": 3, "at": "q = (2/7, 0, 1/9)", "equivalent_wavevectors": 12, "frequency_cm-1": 64, "speed_km_per_s": 3.1, "lifetime_ps": 20, "percent_of_heat": 2.1}, {"branch": 3, "at": "q = (0, 0, 1/9)", "equivalent_wavevectors": 2, "frequency_cm-1": 32, "speed_km_per_s": 4.6, "lifetime_ps": 31, "percent_of_heat": 2.0}], "heat_capacity_weighted_anharmonic_linewidth_percent_of_frequency": 1.4, "cubic_forces_at_classical_thermal_displacements_percent_of_harmonic": 17, "four_phonon_percent_of_heat_carrying_phonons_scattering": 7, "tunnelling_percent_of_conductivity": 4}, "ground_state": {"method": "r²SCAN", "program": "dft", "energy_above_hull_meV_per_atom": 8, "magnetic_order": "none"}, "notes_on_the_results": {"notes": ["Its phonons live so long that scattering by electrons, which is left out, may well dominate. So the conductivity may be several times too high, and fall too fast with temperature.", "The conductivity would be 8% higher without four-phonon scattering, and 1% higher in the relaxation-time approximation.", "Our own correction for the longest sound waves, which phono3py's mesh samples poorly, gives 12% of the conductivity.", "Tunnelling isn't calculated again for the mean values without four-phonon scattering, with one isotope of each element and in grains, but is held at 0.18 W/(m K).", "By the fitted force constants, the lowest optical mode at Γ is 75 cm⁻¹, moving the atoms mostly along c, with 80% of its kinetic energy on Hf (65% on Hf2 and 15% on Hf1) and 20% on Ge; and the lowest mode of the waves that double the cell, at M, is 48 cm⁻¹, moving the atoms mostly along c, with 80% of its kinetic energy on Hf (52% on Hf2 and 29% on Hf1) and 20% on Ge.", "A separate calculation of its harmonic spectrum, by frozen waves, found no imaginary mode at its own wavevectors."]}, "run_times": {"this_property": ["Drawing of randomly displaced supercells: 2 s on 4 vCPUs (Intel Xeon).", "r²SCAN single point, 58 runs: from 41 s (48 atoms, 18 k-points) to 4.2 min (80 atoms, 36 k-points) on 16 vCPUs (AMD EPYC), summing to 95 min.", "phono3py and FourPhonon, phonon Boltzmann transport with three-phonon scattering and randomly sampled four-phonon processes, after a fit of force constants to given forces (16 atoms, 441 three-phonon q-points): 88 s on 16 vCPUs (Intel Xeon).", "Together these used 26 vCPU-hours."]}}